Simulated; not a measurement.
{"formula": "CsPO3", "space_group": "Pnma", "property": "Seebeck coefficient against doping and temperature", "of": {"carriers": "electrons"}, "method": {"name": "Boltzmann equation at a constant relaxation time, on r²SCAN's bands with spin–orbit coupling", "program": "The DFT code and BoltzTraP2 26.3.1", "known_error": "In our only tests with gaps over 1 eV in r²SCAN, on three oxides and TiCoSb, whose gaps reach 2.2 eV, it fell short of all 14 measured coefficients, typically by a third. Our checks add no k-points between the lines that a note describes, so a value can occasionally be off by several times what they show, above all where many bands cross near an edge, as in a supercell."}, "notes": ["Each mass is that of one parabolic band with as many electrons and the same conductivity or Seebeck coefficient.", "The values without an axis are for grains of all orientations side by side.", "While one sign of carrier conducts, the coefficient depends on how the relaxation time changes with energy, and not on its length. The second set of values has scattering in proportion to the density of states, which in doped crystals missed measurements by more, nearly always falling short, and sometimes had the wrong sign.", "The highest power factor is sought among the dopings of 10¹⁷ to 10²¹ per cm³ that give the coefficient the carriers' own sign, and leave the Fermi level within 0.5 eV of the gap.", "Doping only moves the Fermi level in the static crystal's bands, which is crude at 10²¹ per cm³. Phonon drag and polarons are left out, and whether the crystal can be so doped or so heated isn't calculated.", "The remaining notes are on the crystal's structure and ground state.", "The gap in r²SCAN is typically 20 to 30% too narrow, by our tests."], "caution": "Some of these results are doubtful; see the notes after them.", "structure": {"cell": {"a": 4.588, "b": 6.522, "c": 13.247}, "sites": [["Cs", "4c", 0.2164, 0.25, 0.0969], ["P", "4c", 0.334, 0.25, 0.8219], ["O", "4c", 0.1724, 0.25, 0.7137], ["O", "8d", 0.2212, 0.5531, 0.3753]], "relaxed_in": "r²SCAN", "starting_structure": "a calculated one from the Materials Cloud three-dimensional crystals database, as copied in the data set Massive Atomic Diversity"}, "values": {"net_doping_per_cm3": [1e+18, 1e+19, 1e+20, 1e+21], "seebeck_coefficient_microvolt_per_K": {"300 K": [-399, -209, -66, null], "600 K": [-489, -294, -121, null], "900 K": [-543, -346, -163, null]}, "seebeck_coefficient_with_scattering_by_density_of_states_microvolt_per_K": {"300 K": [-354, -168, -43, null], "600 K": [-442, -248, -85, null], "900 K": [-494, -298, -120, null]}, "seebeck_coefficient_by_axis_microvolt_per_K": {"a": {"300 K": [-399, -208, -66, null], "600 K": [-488, -293, -120, null], "900 K": [-542, -345, -161, null]}, "b": {"300 K": [-399, -208, -66, null], "600 K": [-489, -293, -120, null], "900 K": [-542, -345, -161, null]}, "c": {"300 K": [-399, -209, -67, null], "600 K": [-490, -295, -122, null], "900 K": [-545, -348, -165, null]}}, "conductivity_over_relaxation_time_1e18_per_ohm_m_s": {"300 K": [0.058, 0.58, 5.6, null], "600 K": [0.057, 0.57, 5.5, null], "900 K": [0.056, 0.55, 5.4, null]}, "conductivity_over_relaxation_time_by_axis_1e18_per_ohm_m_s": {"a": {"300 K": [0.057, 0.57, 5.4, null], "600 K": [0.055, 0.55, 5.3, null], "900 K": [0.054, 0.54, 5.2, null]}, "b": {"300 K": [0.053, 0.52, 5.0, null], "600 K": [0.051, 0.51, 5.0, null], "900 K": [0.05, 0.5, 4.8, null]}, "c": {"300 K": [0.065, 0.65, 6.3, null], "600 K": [0.064, 0.64, 6.2, null], "900 K": [0.063, 0.63, 6.2, null]}}, "fermi_level_above_the_conduction_band_bottom_eV": {"300 K": [-0.05, 0.02, 0.16, null], "600 K": [-0.16, -0.04, 0.14, null], "900 K": [-0.29, -0.11, 0.12, null]}, "conductivity_mass_in_electron_masses": {"300 K": [0.48, 0.49, 0.5, null], "600 K": [0.5, 0.5, 0.51, null], "900 K": [0.51, 0.51, 0.52, null]}, "seebeck_mass_in_electron_masses": {"300 K": [0.48, 0.48, 0.49, null], "600 K": [0.48, 0.48, 0.49, null], "900 K": [0.49, 0.49, 0.49, null]}, "highest_power_factor_over_relaxation_time_1e10_W_per_m_K2_s": {"300 K": 2.9, "600 K": 8.1, "900 K": 15}, "doping_at_that_power_factor_per_cm3": {"300 K": 3e+19, "600 K": 9e+19, "900 K": 2e+20}, "seebeck_coefficient_at_that_power_factor_microvolt_per_K": {"300 K": -131, "600 K": -130, "900 K": -132}, "gap_of_these_bands_eV": 5.6}, "ground_state": {"method": "r²SCAN", "program": "dft", "energy_above_hull_meV_per_atom": 13, "magnetic_order": "none"}, "notes_on_the_results": {"notes": ["The bands have a gap of 5.60 eV, against a gap of 5.60 eV without spin–orbit coupling.", "The sums count the calculated bands' states within 1.2 eV of the band edges, with BoltzTraP2's limit on the Fermi function's argument (fd._FD_XMAX) set to 60. For the second set, our script finds the mean squared velocity at each energy in bins of 0.005 meV, on up to eight randomly shifted k-meshes.", "BoltzTraP2 interpolated the bands from 423 k-points that symmetry leaves distinct, and misses further points near the edges by about 1 meV. The crystal's lattice planes lie up to 13.2 Å apart, so each k-point near a band edge was put on a line of 16 across the zone, at right angles to those planes. As a check, the sums were repeated with lines of half as many, and with a Fourier series that is smoother from one line to the next, each time with other random shifts. That changes the given tables of Seebeck coefficients and conductivities by 2% or less, with a coefficient's size taken as at least 86 μV/K and at most 500.", "A null Seebeck coefficient at one doping is where the Fermi level would lie over 0.5 eV beyond the gap, which wasn't calculated.", "The remaining notes are on the crystal's structure and ground state.", "The crystal lies 13 meV per atom above another structure of this formula, one from the Materials Project in space group P2_1/c."]}, "run_times": {"this_property": ["r²SCAN+SOC single point with band energies, 3 runs (20 atoms, 24 k-points): from 18 s (bands at 30 k-points) to 39 s (bands at 75 k-points) on 16 vCPUs, summing to 83 s.", "r²SCAN+SOC single point with band energies, 2 runs (20 atoms, 24 k-points, bands at 165 k-points): 2.8 to 3.3 min each on 16 vCPUs (Intel Xeon).", "BoltzTraP2, band interpolation and Boltzmann transport, 3 runs (20 atoms, 14 bands): from 23 s (227 irreducible k-points) to 31 s (423 irreducible k-points) on 4 vCPUs (AMD EPYC), summing to 79 s.", "Together these used 2.1 vCPU-hours."]}}